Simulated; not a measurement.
{"formula": "NaSrI3", "space_group": "P-6", "property": "spin–orbit splittings at the band edges", "method": {"name": "r²SCAN with spin–orbit coupling", "program": "dft", "known_error": "In our tests on 11 semiconductors with no atom heavier than tellurium, r²SCAN's split-off energies were typically 5% under the measured ones (in Carrier and Wei, arXiv:cond-mat/0403409), while its gaps are usually too narrow, and its spin splittings have had only one test against measurement (Sakano et al., arXiv:1205.3005)."}, "notes": ["The bands, and so the gap, were made self-consistent with spin–orbit coupling, with no atom moved.", "The remaining notes are on the crystal's structure and ground state.", "The gap of a halide in r²SCAN+rVV10 is typically 25 to 35% too narrow, by our tests.", "With spin–orbit coupling a gap in r²SCAN+rVV10 is usually too narrow, so it needn't be nearer the real one than the gap without."], "caution": "The crystal's structure or ground state is in some doubt; see the notes after the results.", "structure": {"cell": {"a": 7.636, "c": 4.225}, "sites": [["Na", "1a", 0, 0, 0], ["Sr", "1c", "1/3", "2/3", 0], ["I", "3k", 0.0096, 0.3307, 0.5]], "relaxed_in": "r²SCAN+rVV10", "starting_structure": "a calculated one from the Alexandria database"}, "values": {"r²SCAN_gap_without_the_coupling_eV": 4.05, "r²SCAN_gap_with_the_coupling_eV": 3.72, "valence_top_at": "A", "conduction_bottom_at": "K", "valence_spin_splitting_meV": 0, "valence_spin_splitting_coefficient_α_eV_Å": "under 0.05", "conduction_spin_splitting_meV": 4}, "ground_state": {"method": "r²SCAN+rVV10", "program": "dft", "energy_above_hull_meV_per_atom": 104, "magnetic_order": "none"}, "notes_on_the_results": {"notes": ["Without the coupling, neither edge is a threefold level that lies clear of the other bands, so no split-off energy is given.", "Spins at the valence edge: the band's two branches lie within 1 meV of each other. Near A they have no splitting that is linear in k, or one with a coefficient under 0.05 eV Å.", "Spins at the conduction edge: the band's two branches lie 4.2 meV apart. The edge is a valley away from the k-points at which time reversal makes them meet, so it has no linear coefficient.", "The remaining notes are on the crystal's structure and ground state.", "The crystal's relaxation moved far from the starting structure.", "Another structure of this formula, one built by analogy with a form of KSrI₃, in space group Cmcm, lies 63 meV per atom below the crystal."]}, "run_times": {"this_property": ["r²SCAN single point, 2 runs (5 atoms): 8 s (225 k-points) and 10 s (54 k-points) on 4 vCPUs (Intel Xeon).", "r²SCAN single point with band energies, 2 runs (5 atoms, 54 k-points): 8 s (bands at 8 k-points) and 19 s (bands at 50 k-points) on 4 vCPUs (Intel Xeon).", "r²SCAN+SOC single point with band energies (5 atoms, 54 k-points, with a search for the band edges over many further k-points): 15 s on 16 vCPUs (Intel Xeon).", "Together these used 7.0 vCPU-minutes."]}}